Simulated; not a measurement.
{"formula": "BaPdAuSb2", "space_group": "P2_1/m", "property": "optical response and colour of a metal", "method": {"name": "r²SCAN+rVV10", "program": "dft", "known_error": "In our tests on 21 metals, its reflectance near 633 nm missed the measured one by 4 percentage points in the median, but by 19 to 28 in copper, TiN and AuAl₂, and in an earlier test by 38 in VN."}, "notes": ["The spectrum is that of independent particles, without local fields or spin–orbit coupling. The free electrons' damping isn't calculated, but taken as 0.1 eV. The transitions between bands are smeared by 0.1 eV, and their lifetimes, which would smooth peaks and dips, are left out.", "A reflectance is a flat surface's at normal incidence, and the colour is that of its mirror reflection in daylight. They and ε are means over polarisations. The film is free-standing and has that mean ε, and the sunlight is AM1.5G. The sphere is far smaller than the wavelength, and a value for a range is a mean over photon energy.", "r²SCAN+rVV10 puts the filled d bands of Au too high, so any transitions from them begin too low, in a true metal by some tenths of an eV.", "The lowest plasmon is taken as the first energy at which ε₁ rises through zero with an ε₂ under 2, or under 5 if that zero is sharp. The strongest peak of energy loss can lie far higher. Over 8 eV ε₁ often grazes zero, so the plasmon can be many eV wide, and another zero could have counted. Its energy hasn't been tested against measurement."], "structure": {"cell": {"a": 4.83, "b": 4.801, "c": 10.79, "beta": 90.79}, "sites": [["Ba", "2e", 0.2444, 0.25, 0.247], ["Pd", "2e", 0.2514, 0.25, 0.6163], ["Au", "2e", 0.7832, 0.25, 0.0002], ["Sb", "2e", 0.2772, 0.25, 0.864], ["Sb", "2e", 0.7484, 0.25, 0.5004]], "relaxed_in": "r²SCAN+rVV10", "starting_structure": "a calculated one, made by putting other elements into a structure from the Materials Project or the Crystallography Open Database and relaxing it with the learned potential PET-OMat"}, "values": {"unscreened_plasma_energy_of_free_electrons_eV": 3.83, "least_unscreened_plasma_energy_over_polarisations_eV": 2.83, "polarisation_of_plasmon_and_onset": "in the direction in which the crystal conducts best", "lowest_plasmon_eV": 11.85, "interband_onset_eV": null, "reflectance_percent": {"450 nm": 43, "550 nm": 42, "633 nm": 43, "650 nm": 44}, "permittivity_at_633_nm": {"ε1": -0.16, "ε2": 11}, "interband_ε2": {"0.5 eV": 78, "0.75 eV": 48, "1 eV": 25, "1.25 eV": 16, "1.5 eV": 11, "2 eV": 11, "3 eV": 10, "5 eV": 7.6}, "plasmonic_quality_−ε1/ε2_at_633_nm": 0.01, "colour_CIELAB": {"L*": 71, "a*": 1, "b*": 0, "C*": 1}, "sunlight_absorbed_by_an_opaque_piece_percent": 44, "daylight_through_a_10_nm_film_percent": 38, "width_of_hyperbolic_range_eV": 0.0, "absorption_of_a_small_sphere_in_water_um2_per_um3": {"400 to 700 nm": 20, "700 to 1350 nm": 9.1}, "mean_interband_ε2_from_800_to_2500_nm": 32}, "ground_state": {"method": "r²SCAN+rVV10", "program": "dft", "energy_above_hull_meV_per_atom": 15, "magnetic_order": "none"}, "notes_on_the_results": {"notes": ["The free electrons' plasma energy is 3.83 eV (4.4 along b, 4.0 along a and 2.8 along c). The plasmon is given for light polarised in the direction in which the crystal conducts best. That polarisation's ε₁ first rises through zero at 2.00 eV, but with an ε₂ of 12 that is too damped to count as a plasmon. The lowest zero that is sharp, or has little loss, is the plasmon at 11.85 eV.", "For light polarised in the direction in which the crystal conducts best, the ε₂ of the transitions between bands is already over 1 at 0.3 eV, the lowest energy that is looked at, so no onset is given. A clear window, in which it stays under 1 just above the plasmon, is looked for only where the plasmon lies under 5 eV.", "At 633 nm, by axis, ε is −0.52 + 14i nearly perpendicular to the bc plane, −0.38 + 12i along b and 0.43 + 6.9i at 8° from c. Depending on the polarisation, the reflectance runs from 35 to 49%, a contrast of 14 points.", "The absorption of a small sphere of it in water has no strong, clear peak between 0.5 and 5 eV, but rises to 58 μm² per μm³ by 5 eV. The sphere's plasmon needs ε₁ near −3.5 and a small ε₂.", "From 1.92 eV to 3.83 eV, ε₁ is negative for one polarisation and positive for another, and that is the widest of several such stretches. But to count as hyperbolic it has to be larger in size than ε₂ in both, and no such range is 0.05 eV wide. Within that stretch it comes nearest at 3.30 eV, where ε is −1.9 + 8.8i at 3° from a and 2.3 + 11i nearly perpendicular to the ab plane."]}, "run_times": {"this_property": ["r²SCAN+rVV10 single point with independent-particle optics (10 atoms, 252 k-points, 126-point k-mesh for the optics, 168 bands, k·p interpolation between the k-points): 50 s on 16 vCPUs (AMD EPYC)."]}}